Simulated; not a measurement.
{"formula": "Mg4Ni5Sb4", "space_group": "R3m", "property": "Bader charges", "method": {"name": "r²SCAN, with Bader's analysis of the density", "program": "our DFT code", "known_error": "In our tests on over 100 crystals, our DFT code's and VASP's mean charges of an element differed by 0.01 e in the median, and by about 0.3 e at most, in perchlorates, where our DFT code's match a calculation with all the electrons."}, "notes": ["Sites are numbered by element in the order of the structure's list, and are given only where an element's atoms differ by 0.05 e or more.", "A Bader charge is not an oxidation state: in a salt it's usually smaller, and in an alloy it also counts how the atoms share the space.", "Our own script averages the atoms' charges, and gives any maximum of the density on a bond between two like atoms of a non-metal or metalloid to those atoms.", "Electrons between the atoms, as in an electride, count as an atom's unless the density has a maximum there.", "The values leave out spin–orbit coupling."], "structure": {"cell": {"a": 4.289, "c": 41.778}, "sites": [["Mg", "3a", 0, 0, 0], ["Mg", "3a", 0, 0, 0.2446], ["Mg", "3a", 0, 0, 0.497], ["Mg", "3a", 0, 0, 0.7477], ["Ni", "3a", 0, 0, 0.0605], ["Ni", "3a", 0, 0, 0.3087], ["Ni", "3a", 0, 0, 0.5614], ["Ni", "3a", 0, 0, 0.8101], ["Ni", "3a", 0, 0, 0.935], ["Sb", "3a", 0, 0, 0.1227], ["Sb", "3a", 0, 0, 0.373], ["Sb", "3a", 0, 0, 0.6233], ["Sb", "3a", 0, 0, 0.8714]], "relaxed_in": "r²SCAN", "starting_structure": "a calculated one from the Open Quantum Materials Database"}, "values": {"mean_charges_e": {"Mg": 1.6, "Ni": -0.77, "Sb": -0.65}, "charges_of_unlike_sites_e": {"Ni1": -0.93, "Ni2": -0.71, "Ni3": -0.81, "Ni4": -0.9, "Ni5": -0.47, "Sb1": -0.72, "Sb2": -0.76, "Sb3": -0.43, "Sb4": -0.68}, "mean_basin_volumes_Å3": {"Mg": 5.8, "Ni": 17.1, "Sb": 28.3}}, "ground_state": {"method": "r²SCAN", "program": "our DFT code", "energy_above_hull_meV_per_atom": 30, "magnetic_order": "none"}, "run_times": {"this_property": ["Our DFT code, r²SCAN single point with Bader charges (13 atoms, 432 k-points): 55 s on 4 vCPUs (AMD EPYC)."]}}